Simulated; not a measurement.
{"formula": "Pb2GeF8", "space_group": "C2/m", "property": "orbital make-up of the electronic states", "method": {"name": "r²SCAN, with Löwdin's projections of the states", "program": "our DFT code", "known_error": "In our tests on 61 crystals, our DFT code and VASP agreed within 0.05 eV on a centre and 1 point on a share nine times in ten, but another choice of orbitals often changes a share by 10 to 60% of itself, and typically moves a centre by 0.1 eV, or by 0.3 for an early metal's d and 0.7 for a metal's p."}, "notes": ["Our DFT code projects the states on free atoms' orbitals, made orthogonal by Löwdin's method, and our own script averages over energy, so counts and shares are approximate.", "A shell's centre is the mean energy of the middle 80% of its filled states, over all its element's atoms, and its marks are the means around their 10% and 90% points. Its count includes its share of the bonds, so a formally empty shell has one too.", "What a shell has below the lowest energy that is counted, as in the 2s bands of N, O and F, is left out, so its count can be short.", "Energies are from the valence-band top, and states are counted down to −12 eV, or −17 for Pb 6s and Ge 4s. A shell may have gaps between its marks, so its centre is a mean and needn't be a level. Weight in a distant band can pull a mark far out, and the centre too.", "The shares of the highest filled and the lowest empty state are means over any states that are degenerate with them. Those within 0.3 eV can differ, since a flatter band nearby can outweigh that state.", "The rest of the states lies in shells that aren't named, such as most elements' outer s, or in no orbital, as between the atoms.", "These states are calculated without spin–orbit coupling, which would split Pb 6p.", "The remaining notes are on the crystal's structure and ground state.", "Without spin–orbit coupling, the gap in r²SCAN of a halide of Tl or Pb is typically about 10% too narrow.", "With spin–orbit coupling a gap in r²SCAN is usually too narrow, so it needn't be nearer the real one than the gap without."], "structure": {"cell": {"a": 10.202, "b": 7.461, "c": 4.755, "beta": 108.64}, "sites": [["Pb", "4i", 0.3409, 0, 0.6582], ["Ge", "2a", 0, 0, 0], ["F", "4i", 0.1116, 0, 0.7818], ["F", "4i", 0.4164, 0, 0.1902], ["F", "8j", 0.109, 0.1717, 0.2361]], "relaxed_in": "r²SCAN", "starting_structure": "a calculated one from the Alexandria database"}, "values": {"filled_shells": {"Pb 6s": {"electrons_per_atom": 1.9, "centre_eV": -3.97, "lower_mark_eV": -6.5, "upper_mark_eV": -0.2}, "Pb 6p": {"electrons_per_atom": 0.6, "centre_eV": -3.19, "lower_mark_eV": -5.2, "upper_mark_eV": -1.1}, "Ge 4s": {"electrons_per_atom": 0.5, "centre_eV": -7.97, "lower_mark_eV": -8.2, "upper_mark_eV": -6.6}, "Ge 4p": {"electrons_per_atom": 0.7, "centre_eV": -4.93, "lower_mark_eV": -5.8, "upper_mark_eV": -3.5}, "F 2p": {"electrons_per_atom": 5.6, "centre_eV": -2.72, "lower_mark_eV": -5.3, "upper_mark_eV": -1.4}}, "shares_within_0.3_eV_of_the_valence_band_top_percent": {"F 2p": 58, "Pb 6s": 36, "Pb 6p": 4, "the rest": 2}, "shares_within_0.3_eV_of_the_conduction_band_bottom_percent": {"Pb 6p": 58, "Ge 4s": 16, "F 2p": 13, "Pb 6s": 1, "Ge 4p": 1, "the rest": 12}, "shares_of_the_highest_filled_state_percent": {"F 2p": 57, "Pb 6s": 38, "Pb 6p": 4, "the rest": 1}, "shares_of_the_lowest_empty_state_percent": {"Pb 6p": 56, "Ge 4s": 16, "F 2p": 14, "Pb 6s": 1, "the rest": 13}}, "ground_state": {"method": "r²SCAN", "program": "our DFT code", "energy_above_hull_meV_per_atom": 8, "magnetic_order": "none"}, "run_times": {"this_property": ["Our DFT code, r²SCAN single point with density of states (11 atoms, 150 k-points, 1,200-point k-mesh for the density of states): 26 s on 16 vCPUs (Intel Xeon)."]}}